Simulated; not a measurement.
{"formula": "ZrTi2Ga", "space_group": "P2/m", "property": "optical response and colour of a metal", "method": {"name": "r²SCAN", "program": "dft", "known_error": "In our tests on 21 metals, its reflectance near 633 nm missed the measured one by 4 percentage points in the median, but by 19 to 28 in copper, TiN and AuAl₂, and in an earlier test by 38 in VN."}, "notes": ["The spectrum is that of independent particles, without local fields or spin–orbit coupling. The free electrons' damping isn't calculated, but taken as 0.1 eV. The transitions between bands are smeared by 0.1 eV, and their lifetimes, which would smooth peaks and dips, are left out.", "A reflectance is a flat surface's at normal incidence, and the colour is that of its mirror reflection in daylight. They and ε are means over polarisations. The film is free-standing and has that mean ε, and the sunlight is AM1.5G. The sphere is far smaller than the wavelength, and a value for a range is a mean over photon energy.", "The lowest plasmon is taken as the first energy at which ε₁ rises through zero with an ε₂ under 2, or under 5 if that zero is sharp. The strongest peak of energy loss can lie far higher. Over 8 eV ε₁ often grazes zero, so the plasmon can be many eV wide, and another zero could have counted. Its energy hasn't been tested against measurement."], "values": {"unscreened_plasma_energy_of_free_electrons_eV": 2.39, "least_unscreened_plasma_energy_over_polarisations_eV": 1.66, "polarisation_of_plasmon_and_onset": "in the direction in which the crystal conducts best", "lowest_plasmon_eV": 16.8, "interband_onset_eV": null, "reflectance_percent": {"450 nm": 52, "550 nm": 54, "633 nm": 54, "650 nm": 54}, "permittivity_at_633_nm": {"ε1": 4.3, "ε2": 24}, "interband_ε2": {"0.5 eV": 57, "0.75 eV": 57, "1 eV": 38, "1.25 eV": 32, "1.5 eV": 25, "2 eV": 23, "3 eV": 19, "5 eV": 8.1}, "colour_CIELAB": {"L*": 78, "a*": 0, "b*": 2, "C*": 2}, "sunlight_absorbed_by_an_opaque_piece_percent": 43, "daylight_through_a_10_nm_film_percent": 20, "width_of_hyperbolic_range_eV": 0.0, "absorption_of_a_small_sphere_in_water_um2_per_um3": {"400 to 700 nm": 12, "700 to 1350 nm": 4.6}, "mean_interband_ε2_from_800_to_2500_nm": 41}, "structure": {"cell": {"a": 4.772, "b": 3.162, "c": 9.555, "beta": 93.05}, "sites": [["Zr", "2m", 0.2415, 0, 0.3906], ["Ti", "2m", 0.2866, 0, 0.8926], ["Ti", "2n", 0.1999, 0.5, 0.1232], ["Ga", "2n", 0.264, 0.5, 0.6612]], "relaxed_in": "r²SCAN", "starting_structure": "a calculated one from the Alexandria database"}, "ground_state": {"method": "r²SCAN", "program": "dft", "energy_above_hull_meV_per_atom": 94, "magnetic_order": "none"}, "notes_on_the_results": {"notes": ["The free electrons' plasma energy is 2.39 eV (3.3 along b, 1.9 at 20° from c and 1.7 at 17° from a). The plasmon is given for light polarised in the direction in which the crystal conducts best. That polarisation's ε₁ first rises through zero at 0.52 eV, but with an ε₂ of 53 that is too damped to count as a plasmon. The lowest zero that is sharp, or has little loss, is the plasmon at 16.80 eV.", "For light polarised in the direction in which the crystal conducts best, the ε₂ of the transitions between bands is already over 1 at 0.3 eV, the lowest energy that is looked at, so no onset is given. A clear window, in which it stays under 1 just above the plasmon, is looked for only where the plasmon lies under 5 eV.", "At 633 nm, depending on the polarisation, the reflectance runs from 52 to 56%, a contrast of 4 points.", "The absorption of a small sphere of it in water has no strong, clear peak between 0.5 and 5 eV, but rises to 65 μm² per μm³ by 5 eV. The sphere's plasmon needs ε₁ near −3.5 and a small ε₂.", "From 2.17 eV to 3.08 eV, ε₁ is negative for one polarisation and positive for another, and that is the widest of several such stretches. But to count as hyperbolic it has to be larger in size than ε₂ in both, and no such range is 0.05 eV wide. Within that stretch it comes nearest at 2.44 eV, where ε is −2.3 + 19i along b and 4.5 + 20i at 26° from a."]}, "run_times": {"this_property": ["r²SCAN single point with independent-particle optics (8 atoms, 420 k-points, 210-point k-mesh for the optics, 123 bands, k·p interpolation between the k-points): 2.9 min on 4 vCPUs (Intel Xeon)."]}}